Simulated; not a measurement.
{"formula": "Sr3CaCu2", "space_group": "C2/m", "property": "plasma frequency and Fermi velocity", "method": {"name": "r²SCAN", "program": "The DFT code and BoltzTraP2 26.3.1", "known_error": "In our tests on 28 metals, its plasma frequencies missed the measured ones by 13% in the median and were mostly too high, most of all in the magnets Fe and FeSn, at 1.7 and 2.6 times the measured."}, "notes": ["BoltzTraP2 interpolated the bands from 2770 irreducible k-points. The sums over the Fermi surface are at 300 K, without spin–orbit coupling. The plasma frequency is Drude's, unscreened. All electrons are taken to have one mean free path λ, which isn't calculated. Correlations that make electrons heavier are left out.", "These are the figures of the magnetic order that is given, and can change much with that order."], "caution": "The crystal's structure or ground state is in some doubt; see the notes after the results.", "values": {"plasma_frequency_eV": 2.71, "rms_fermi_velocity_1e5_m_per_s": 3.94, "resistivity_times_mean_free_path_1e-16_ohm_m2": 28.4, "lowest_plasma_frequency_eV": 2.6, "highest_plasma_frequency_eV": 2.91, "resistivity_times_mean_free_path_along_best_axis_1e-16_ohm_m2": 25.7, "resistivity_times_mean_free_path_along_worst_axis_1e-16_ohm_m2": 30.7, "spin_polarisation_of_current_percent": -1}, "structure": {"cell": {"a": 18.702, "b": 4.274, "c": 13.353, "beta": 124.64}, "sites": [["Sr", "4i", 0.086, 0, 0.4376], ["Sr", "4i", 0.0856, 0, 0.947], ["Sr", "4i", 0.3368, 0, 0.2458], ["Ca", "4i", 0.3359, 0, 0.7348], ["Cu", "4i", 0.2614, 0, 0.4647], ["Cu", "4i", 0.2621, 0, 0.9675]], "relaxed_in": "r²SCAN", "starting_structure": "a calculated one from the Alexandria database"}, "ground_state": {"method": "r²SCAN", "program": "dft", "energy_above_hull_meV_per_atom": 17, "magnetic_order": "ferromagnetic", "kind_of_order_is_decided_in_this_method": false}, "notes_on_the_results": {"notes": ["The plasma frequency is 2.91 eV at 22° from [101], 2.62 along b and 2.60 along [10−1], with a root mean square of 2.71.", "The resistivity times λ is 25.7 × 10⁻¹⁶ Ω m² at 10° from the normal to the ab plane, 29.3 at 10° from a and 30.7 along b, with a harmonic mean of 28.4.", "The mean plasma frequency is 1.91 eV for the majority spin and 1.93 eV for the minority spin, which add in squares. In these sums the two spins have 0.34 and 0.33 states per eV and atom, with root-mean-square velocities of 3.88 and 4.00 × 10⁵ m/s. With one relaxation time, the current's spin polarisation is 1%, in favour of the minority spin.", "The remaining notes are on the crystal's structure and ground state.", "The magnetic order is undecided, since no order with opposed spins was tried. DFT often gives a metal weak moments that the real one lacks, so this one's may not be real."]}, "run_times": {"this_property": ["r²SCAN single point with band energies, 14 runs (12 atoms, 240 k-points, spin-polarised): from 84 s (bands at 128 k-points) to 2.6 min (bands at 463 k-points) on 16 vCPUs, summing to 29 min.", "BoltzTraP2, band interpolation and Boltzmann transport, 5 runs (12 atoms): from 3 s (16 bands, 60 irreducible k-points) to 49 s (17 bands, 2,770 irreducible k-points) on 4 vCPUs (AMD EPYC), summing to 70 s.", "Together these used 7.7 vCPU-hours."]}}